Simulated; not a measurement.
{"formula": "Sr2CuCl6", "space_group": "P2_1/c", "property": "magnetic ordering temperature, exchange couplings and magnons", "method": {"name": "r²SCAN+U+rVV10 (U = 3 eV on Cu) fit to collinear orders' energies, with a classical Monte Carlo", "program": "The DFT code and UppASD 6.0.2", "known_error": "Our tests had too few crystals with such spins to give its error."}, "notes": ["These values belong to the calculated collinear order, which may well not be the real one, and another order would have others.", "The couplings are from the energies of collinear orders, with the relaxed crystal held. 15 runs were made, in cells of up to 36 atoms. The k-meshes have 12 to 24 points.", "Without a U, this fit gave KCuF₃ five times its measured temperature, so with spins on Cu its temperatures may be far too high.", "The Curie–Weiss temperature is much rougher than an ordering temperature, and can have the wrong sign where couplings compete.", "A coupling's neighbours are the number of such pairs that an atom of its first site has, on average.", "With the same couplings, quantum spins S would have mean-field and Curie–Weiss temperatures (S + 1)/S times as large as these classical ones.", "With a U the couplings and magnons may still be too strong. Classical spins order too low, which can hide that in the temperature.", "The remaining notes are on the crystal's structure and ground state.", "In our tests on five chlorides and bromides, the gap in r²SCAN with a U was up to 1.5 eV too narrow.", "r²SCAN+U+rVV10 can choose the wrong magnetic order, or give one to a crystal that really has none."], "caution": "The crystal's structure or ground state is in some doubt; see the notes after the results.", "values": {"curie_temperature_K": 0.86, "mean_field_temperature_K": 1.3, "curie_weiss_temperature_K": 1.3, "model_keeps_the_order": true, "magnon_bandwidth_meV": 1.5, "spin_wave_stiffness_meV_Å2": 2.7, "exchange_stiffness_pJ_per_m": 0.0, "mean_spins_with_what_they_induce_μB": {"Cu": 1.0}, "chief_couplings": [{"pair": "Cu–Cu", "distance_Å": 6.26, "neighbours": 2, "J_meV": 0.01}, {"pair": "Cu–Cu", "distance_Å": 6.68, "neighbours": 4, "J_meV": 0.04}, {"pair": "Cu–Cu", "distance_Å": 6.77, "neighbours": 4, "J_meV": 0.06}, {"pair": "Cu–Cu", "distance_Å": 9.03, "neighbours": 2, "J_meV": -0.04}]}, "structure": {"cell": {"a": 6.264, "b": 7.744, "c": 10.878, "beta": 123.92}, "sites": [["Sr", "4e", 0.2875, 0.1154, 0.7399], ["Cu", "2a", 0, 0, 0], ["Cl", "4e", 0.1415, 0.0215, 0.2434], ["Cl", "4e", 0.224, 0.6821, 0.0552], ["Cl", "4e", 0.3639, 0.1538, 0.0476]], "relaxed_in": "r²SCAN+U+rVV10 (U = 3 eV on Cu)", "starting_structure": "a calculated one from the Alexandria database"}, "ground_state": {"method": "r²SCAN+U+rVV10", "program": "dft", "energy_above_hull_meV_per_atom": 5, "magnetic_order": "ferromagnetic", "kind_of_order_is_decided_in_this_method": false}, "notes_on_the_results": {"notes": ["They are fitted to E = −Σ J e·e over pairs of unit vectors, so a positive J favours parallel spins. There are 5 couplings, out to 9.0 Å, which take in those of longer bonds. Of the couplings, 1 is too small to tell from none, and taken as none. The fit misses the energies by 0.00 meV per spin, where those energies span 0.39 meV per spin.", "All of one atom's couplings add up to: Cu +0.33 meV.", "In the model this order is stable against every small turn, so no spiral, canting or other order lies lower.", "The magnons are from linear spin-wave theory without anisotropy. Their stiffness is the geometric mean of three principal values that run from 0.62 to 5.8 meV Å².", "The remaining notes are on the crystal's structure and ground state.", "The magnetic order is undecided, since the lowest states are too close to rank with confidence."]}, "run_times": {"this_property": ["r²SCAN+U+rVV10 single point, 15 runs (spin-polarised): from 15 s (18 atoms, 24 k-points) to 49 s (36 atoms, 18 k-points) on 16 vCPUs (Intel Xeon), summing to 7.3 min.", "UppASD, classical Heisenberg Monte Carlo temperature scan with the model's ground state and spin waves (2 spins and 12 couplings per cell, supercells of some thousands of spins): 25 s on 16 vCPUs (AMD EPYC).", "Together these used 2.1 vCPU-hours."]}}